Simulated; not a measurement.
{"series": "C2H2* → CHC* + H* on Mo(110)", "what_changes": "the layer that covers the face", "about": "These values are gathered from the members' own records, and the series may have further members that aren't given here. A pair of members is compared in the methods that have both. The methods disagree on it if two put it in opposite orders, each by more than any stated margin, and it's otherwise too close to tell if one is within that margin. Signs are counted likewise. A percentage is null where the mean size is within the margin. Agreement between methods doesn't show that they're right.", "quantities": [{"quantity": "the top above the free molecule, in eV", "methods_and_checks": ["Plane-wave PAW DFT. rev-vdW-DF2 made the structures and vibrations, from starts that learned potentials proposed, and r²SCAN+rVV10, optB88-vdW and RPBE are single points on those structures. optB88-vdW is close kin to rev-vdW-DF2, so their agreement shows little. RPBE has no dispersion, so it binds large fragments too weakly, to the slab and to each other. A star marks what is adsorbed. Energies are electronic, with no zero-point energy unless they say so. PET-MAD ran with D3 dispersion. A covered cell keeps its whole layer, and no barrier to getting through that is counted. Against 15 barriers of small molecules on Ru, Rh, Ir and NiAl, derived from measurements (three are those of functionals that match molecular beams, one of them RPBE), the mean absolute error was 0.41 eV (46% of the mean size) in rev-vdW-DF2, 0.50 (55%) in r²SCAN+rVV10, 0.35 (39%) in optB88-vdW and 0.16 (18%) in RPBE. On average rev-vdW-DF2 put the 7 from the gas 0.56 eV (77%) too low, the 5 splittings on the surface 0.29 eV (31%) too low and the 3 recombinations 0.28 eV (22%) too high. In rev-vdW-DF2, 29 differences between them of over 0.2 eV (0.87 on average) were 58% off, and 86% had the right sign. So rev-vdW-DF2 missed our pass mark (0.2 eV and 25%, with differences under 50% off and 85% right in sign). RPBE met it. Trends between faces are barely tested. No measured case had a halogen, a precursor or a large ligand, or was on Mo or a silicide. That check is of clean faces. Among spectators only two values were checked, water's binding among O on Ru and CO's barrier to burning among O on Rh (with 0.44 of a layer, against the measured 0.5), and the mean absolute error was 0.18 eV (20% of the mean size) in rev-vdW-DF2, 0.33 (37%) in r²SCAN+rVV10, 0.18 (21%) in optB88-vdW and 0.27 (30%) in RPBE. These are too few for a pass."], "members": [{"member": "none", "rev-vdW-DF2": -3.06, "r²SCAN+rVV10": -3.34, "optB88-vdW": -2.88, "RPBE": -2.3}, {"member": "O*, 12 in the cell, or 10.7 a nm²", "note": "Its own record lists doubts. ", "r²SCAN+rVV10": -2.17, "optB88-vdW": -1.66, "RPBE": -1.02}]}]}